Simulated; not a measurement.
{"formula": "CuInBr4", "space_group": "P-42c", "property": "spin–orbit splittings at the band edges", "method": {"name": "r²SCAN with spin–orbit coupling", "program": "dft", "known_error": "In our tests on 11 semiconductors with no atom heavier than tellurium, r²SCAN's split-off energies were typically 5% under the measured ones (in Carrier and Wei, arXiv:cond-mat/0403409), while its gaps are usually too narrow, and its spin splittings have had only one test against measurement (Sakano et al., arXiv:1205.3005)."}, "notes": ["The bands, and so the gap, were made self-consistent with spin–orbit coupling, with no atom moved.", "The remaining notes are on the crystal's structure and ground state.", "r²SCAN binds monovalent Cu in halides too weakly against divalent Cu and the metal, by 0.3 to 0.5 eV for each Cu atom in our tests against measurement. So it makes the real CuCl, CuBr and CuI unstable, and halides with less Cu too stable.", "r²SCAN+rVV10 puts Cu's and Ag's filled d levels too high, so such a compound's gap is typically 1 to 2 eV too narrow, and can close."], "caution": "Some of these results are doubtful; see the notes after them.", "values": {"r²SCAN_gap_without_the_coupling_eV": 1.39, "r²SCAN_gap_with_the_coupling_eV": 1.37, "valence_top_at": "Γ", "conduction_bottom_at": "Γ", "valence_spin_splitting_meV": 0, "valence_spin_splitting_coefficient_α_eV_Å": 0.07, "conduction_spin_splitting_meV": 0, "conduction_spin_splitting_coefficient_α_eV_Å": "under 0.05"}, "structure": {"cell": {"a": 5.632, "c": 11.194}, "sites": [["Cu", "2e", 0, 0, 0], ["In", "2b", 0.5, 0, 0.25], ["Br", "8n", 0.2654, 0.2433, 0.62]], "relaxed_in": "r²SCAN+rVV10", "starting_structure": "a calculated one, made by putting other elements into a structure from the Materials Project or the Crystallography Open Database and relaxing it with the learned potential PET-OMat"}, "ground_state": {"method": "r²SCAN+rVV10", "program": "dft", "energy_above_hull_meV_per_atom": 44, "magnetic_order": "none"}, "notes_on_the_results": {"notes": ["r²SCAN's gap with the coupling, 1.37 eV, is well under HSE06's with spin–orbit coupling, 2.55, which can make the spin splittings many times too large.", "Without the coupling, neither edge is a threefold level that lies clear of the other bands, so no split-off energy is given.", "Spins at the valence edge: the band's two branches lie within 1 meV of each other. Near Γ they part by 2αk, with a linear coefficient α of 0.07 eV Å across [0 0 1] and next to nothing along it. The spins turn the opposite way to k as k goes round the point, in Dresselhaus's pattern. Their component along any one axis makes up at most 50% of their squared length, with each direction of k weighted by its splitting squared. Rashba's pattern makes up 0% of the spins' squared length, with the same weights.", "Spins at the conduction edge: the band's two branches lie within 1 meV of each other. Near Γ they have no splitting that is linear in k, or one with a coefficient under 0.05 eV Å. The fit gives about 0.044, which is too small to be resolved here."]}, "run_times": {"this_property": ["r²SCAN single point, 2 runs (12 atoms): 11 s (32 k-points) and 23 s (128 k-points) on 4 vCPUs (Intel Xeon).", "r²SCAN single point with band energies, 2 runs (12 atoms, 32 k-points): 12 s (bands at 3 k-points) and 24 s (bands at 26 k-points) on 4 vCPUs (Intel Xeon).", "r²SCAN+SOC single point with band energies (12 atoms, 32 k-points, with a search for the band edges over many further k-points): 62 s on 16 vCPUs (Intel Xeon).", "Together these used 21 vCPU-minutes."]}}